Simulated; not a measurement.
{"material": "amorphous SiO₂/largely crystalline HfO₂ with an oxide layer of 50% In and 50% Sr", "family": "dipole layers between amorphous silica and largely crystalline hafnia", "design": {"dopant": "Sr", "codopant": "In", "share": 50}, "added_cations_1e14_per_cm2": {"In": 3.63, "Sr": 3.63}, "method": "Learned potentials made this structure. NEP89 quenched the two films, and PET-MAD relaxed them, and then, with every mass set to 25 u, melted the middle of the stack at 5000 K, held it at 3200 K for 4.5 ps, cooled it to 1400 K in 9 ps and then to 100 K, and relaxed it. r²SCAN at 500 eV (PAW, Γ point, dipole correction) then relaxed it for up to 12 steps, towards 0.12 eV/Å. Atoms tagged 0 stayed where the potentials put them, and those tagged 2 moved as one body. The undoped stacks' and crystalline oxides' values were calculated beforehand in the DFT code, with the same PAW files. A threshold shift is the vacuum step of a blank, which is the same stack with a layer of HfO₂, less this stack's.", "check_against_measurements": "This method missed its check: for six elements, differences between mean shifts were 0.32 V off, where 0.25 was allowed and predicting no change gives 0.44. That supports a large change's direction, and not its size. The other quantities are unchecked. No measured shift was compared for In. Measured with Sr alone, in other stacks: the most negative of five caps of unknown dose (Kirsch et al., Applied Physics Letters, 2008), whose shifts were 0.25 to 0.6 V in size (Sivasubramani et al., VLSI Symposium 2007).", "limits": "There is no silicon channel, gate metal or fixed charge, and the layer was put at the interface by hand. The potentials have no explicit long-range electrostatics. PET-MAD's energies favour large dipoles more than r²SCAN's do, so it probably exaggerates differences between layers. The slab's free faces can set its gap. The melt's height is fixed by an assumed volume for each oxide, which the added thickness mostly repeats.", "note": "This is one small glass. Its step scatters from glass to glass by 0.6 to 1.2 V, depending on the layer, so only the mean of many is a prediction. A state's shares are as the DFT code divides it among the atoms, and another division would give other shares.", "zero_of_the_shifts": "The blank only adds HfO₂ to HfO₂, which should shift nothing, yet its vacuum step lies 0.26 ± 0.05 V from that of the stack with no layer, for an unknown cause. So the zero of these shifts is unsure by about that much, and those from the blank were mostly more negative than the measured ones.", "threshold_shift_of_all_cells_V": {"mean": -0.814, "standard_error": 0.07, "cells": 127, "mean_from_the_stack_with_no_layer": -0.549}, "r2SCAN": {"vacuum_step_hafnia_less_silica_eV": 0.419, "slab_gap_eV": 2.725, "highest_filled_state_shares": {"O": 0.94, "Si": 0.0, "Hf": 0.02, "In": 0.03, "Sr": 0.01}, "lowest_empty_state_shares": {"O": 0.59, "Si": 0.28, "Hf": 0.0, "In": 0.11, "Sr": 0.02}, "threshold_shift_V": -1.881, "largest_force_left_eV_per_angstrom": 1.819, "dopants": {"In": {"effective_coordination_number": 4.84, "oxygen_bond_angstrom": 2.149, "share_of_its_oxygens_on_Si": 0.33, "share_of_its_oxygens_on_Hf": 0.53}, "Sr": {"effective_coordination_number": 4.77, "oxygen_bond_angstrom": 2.53, "share_of_its_oxygens_on_Si": 0.26, "share_of_its_oxygens_on_Hf": 0.68}}, "Si_O_Si_bridges": 44, "oxygens_on_one_Si": 7, "O_O_bonds": 0}, "structure_from_the_learned_potentials": {"cell_angstrom": [10.5, 10.5, 29.0], "elements": "O Si O O O O O O O O O O O Si Si Si O O Si Si O O O O Si Si O Si Si O Si O Si O O O O Si O Si Si O O O Si O O O O O Si O O O O O O O Si O Si O Si O O Si Si Si Si O O O Hf O O Hf Hf O O O O O O O O O O O O Hf O O O Hf O Hf O O O O O O Hf O Hf O O Hf Hf Hf O O Hf O O O Hf Hf O O O O Hf O Hf Hf O Hf O Hf O Hf O O Hf Hf O O O Hf O O O Hf In O In Sr Sr Sr O O O In O O O Sr O O O In", "tags": "011001110001000011001101111100011001001110000010100101100001111000110011111211222221112122211112112122211122112122221122112121221122211222111212111111111111111111", "positions_angstrom": [[9.02, 7.674, 6.043], [7.108, 10.482, 11.806], [1.957, 4.551, 9.138], [6.569, 7.898, 8.653], [5.704, 0.952, 7.694], [2.912, 9.75, 12.442], [5.599, 6.234, 13.086], [10.119, 4.09, 9.85], [7.184, 9.766, 6.105], [5.627, 4.313, 5.477], [6.888, 3.154, 7.361], [1.471, 3.567, 11.654], [9.786, 10.264, 6.002], [10.114, 6.482, 6.381], [3.222, 9.884, 6.323], [6.782, 3.162, 5.733], [8.517, 10.311, 12.58], [5.741, 9.841, 12.448], [4.653, 4.762, 6.742], [9.652, 3.538, 6.017], [5.64, 5.994, 10.34], [0.462, 8.543, 11.982], [3.261, 10.345, 7.875], [5.538, 2.585, 9.743], [5.148, 5.42, 11.83], [1.391, 6.028, 9.217], [1.877, 9.865, 10.124], [10.011, 7.382, 11.345], [9.175, 4.836, 8.639], [6.327, 1.685, 5.243], [5.993, 0.391, 6.17], [7.214, 9.912, 10.284], [1.456, 9.806, 11.712], [0.166, 2.249, 5.876], [3.303, 5.57, 6.318], [1.38, 5.305, 13.479], [5.41, 5.811, 7.708], [2.508, 6.942, 6.735], [0.574, 0.574, 12.215], [5.574, 2.396, 11.346], [7.828, 8.74, 9.382], [2.224, 7.022, 8.327], [3.272, 8.268, 6.242], [9.987, 6.098, 7.973], [8.67, 9.215, 6.533], [1.891, 0.118, 5.702], [8.862, 7.915, 10.318], [4.352, 3.371, 7.579], [4.348, 1.48, 11.943], [10.084, 5.055, 5.57], [0.534, 0.724, 6.405], [9.388, 2.357, 13.277], [1.067, 7.062, 6.023], [10.044, 0.253, 14.692], [5.703, 3.848, 12.006], [8.748, 9.251, 8.155], [8.274, 3.358, 5.161], [9.363, 3.619, 7.6], [5.638, 2.512, 8.167], [2.028, 1.976, 9.601], [4.296, 0.057, 12.825], [3.506, 5.209, 11.724], [9.744, 0.757, 13.186], [4.597, 10.316, 5.603], [0.81, 0.624, 8.034], [6.348, 6.304, 8.908], [1.245, 3.356, 10.067], [2.531, 4.402, 12.785], [2.168, 0.381, 8.924], [7.698, 5.417, 8.903], [6.916, 1.589, 11.725], [0.67, 6.622, 10.435], [0.213, 7.857, 18.327], [8.993, 6.687, 18.172], [7.189, 3.002, 16.284], [1.971, 0.882, 23.406], [1.918, 10.407, 19.73], [0.281, 6.306, 19.889], [3.72, 7.281, 23.838], [3.72, 10.088, 23.778], [7.219, 10.09, 23.786], [7.222, 2.031, 23.837], [3.721, 4.839, 23.784], [7.175, 6.271, 19.882], [7.235, 3.767, 20.126], [9.052, 3.94, 18.215], [8.96, 4.885, 21.83], [0.168, 1.025, 19.961], [8.969, 7.607, 22.022], [8.97, 0.885, 23.408], [5.469, 10.133, 21.825], [7.201, 9.031, 20.194], [3.705, 8.957, 20.146], [5.423, 10.313, 19.81], [0.195, 9.021, 20.089], [1.971, 6.133, 23.411], [0.344, 2.581, 16.407], [0.081, 8.514, 16.396], [8.959, 10.134, 21.824], [5.494, 9.139, 18.228], [7.218, 4.841, 23.792], [5.469, 4.885, 21.829], [5.472, 0.884, 23.41], [5.461, 6.519, 18.001], [7.218, 7.749, 18.406], [3.71, 6.27, 19.798], [3.72, 2.029, 23.836], [0.221, 3.47, 22.31], [0.227, 2.506, 18.446], [1.977, 5.186, 19.676], [1.968, 4.881, 21.828], [4.497, 1.288, 17.037], [3.722, 8.719, 22.307], [1.971, 2.354, 22.019], [5.471, 7.606, 22.025], [1.968, 10.13, 21.823], [3.68, 7.781, 18.281], [9.007, 5.266, 19.716], [0.218, 10.089, 23.776], [0.221, 7.281, 23.836], [3.79, 1.028, 19.866], [6.948, 1.068, 19.484], [0.221, 8.718, 22.306], [3.704, 3.74, 20.188], [7.22, 3.474, 22.313], [8.874, 0.017, 19.683], [7.222, 7.283, 23.839], [3.721, 3.47, 22.31], [0.279, 3.767, 20.154], [7.364, 2.744, 18.278], [0.222, 2.03, 23.835], [8.969, 6.135, 23.413], [5.473, 2.357, 22.024], [5.391, 3.646, 18.216], [5.438, 5.127, 19.653], [5.472, 6.134, 23.414], [8.971, 2.358, 22.022], [0.219, 4.839, 23.781], [7.185, 0.275, 15.558], [3.639, 2.461, 18.448], [1.92, 6.582, 17.939], [1.97, 7.604, 22.021], [2.066, 3.848, 18.12], [7.22, 8.724, 22.31], [8.751, 9.449, 15.957], [3.986, 8.326, 16.272], [9.033, 2.661, 15.469], [5.226, 2.479, 14.961], [5.634, 6.564, 15.4], [1.82, 10.312, 15.984], [8.821, 9.227, 18.195], [8.987, 1.414, 18.128], [1.906, 1.277, 18.17], [9.963, 4.542, 13.033], [9.402, 4.637, 14.948], [3.302, 3.606, 13.926], [2.023, 9.13, 18.194], [1.117, 4.953, 15.954], [9.31, 6.298, 12.241], [4.228, 0.297, 14.407], [7.166, 8.058, 16.338], [5.416, 9.918, 16.171]]}, "structure_after_r2SCAN": {"cell_angstrom": [10.5, 10.5, 29.0], "elements": "O Si O O O O O O O O O O O Si Si Si O O Si Si O O O O Si Si O Si Si O Si O Si O O O O Si O Si Si O O O Si O O O O O Si O O O O O O O Si O Si O Si O O Si Si Si Si O O O Hf O O Hf Hf O O O O O O O O O O O O Hf O O O Hf O Hf O O O O O O Hf O Hf O O Hf Hf Hf O O Hf O O O Hf Hf O O O O Hf O Hf Hf O Hf O Hf O Hf O O Hf Hf O O O Hf O O O Hf In O In Sr Sr Sr O O O In O O O Sr O O O In", "tags": "011001110001000011001101111100011001001110000010100101100001111000110011111211222221112122211112112122211122112122221122112121221122211222111212111111111111111111", "positions_angstrom": [[9.02, 7.674, 6.043], [7.017, 10.618, 11.741], [1.986, 4.583, 9.156], [6.569, 7.898, 8.653], [5.704, 0.952, 7.694], [2.839, 9.941, 12.518], [4.989, 6.537, 12.866], [10.072, 4.029, 9.852], [7.184, 9.766, 6.105], [5.627, 4.313, 5.477], [6.888, 3.154, 7.361], [1.396, 3.618, 11.566], [9.786, 10.264, 6.002], [10.114, 6.482, 6.381], [3.222, 9.884, 6.323], [6.782, 3.162, 5.733], [8.452, 10.417, 12.455], [5.654, 10.005, 12.45], [4.653, 4.762, 6.742], [9.652, 3.538, 6.017], [5.529, 6.065, 10.262], [0.504, 8.572, 11.97], [3.261, 10.345, 7.875], [5.632, 2.707, 9.717], [4.852, 5.567, 11.646], [1.973, 6.091, 9.625], [1.978, 9.848, 10.129], [10.046, 7.448, 11.23], [9.175, 4.836, 8.639], [6.327, 1.685, 5.243], [5.993, 0.391, 6.17], [7.077, 10.009, 10.226], [1.442, 9.851, 11.664], [0.166, 2.249, 5.876], [3.303, 5.57, 6.318], [1.069, 5.6, 13.17], [5.41, 5.811, 7.708], [2.508, 6.942, 6.735], [0.514, 0.63, 11.946], [5.477, 2.55, 11.286], [7.785, 8.821, 9.37], [2.224, 7.022, 8.327], [3.272, 8.268, 6.242], [9.987, 6.098, 7.973], [8.67, 9.215, 6.533], [1.891, 0.118, 5.702], [8.88, 8.149, 10.328], [4.352, 3.371, 7.579], [4.196, 1.604, 11.678], [10.084, 5.055, 5.57], [0.534, 0.724, 6.405], [9.303, 2.432, 12.883], [1.067, 7.062, 6.023], [10.116, 0.444, 14.416], [5.452, 4.027, 11.895], [8.748, 9.251, 8.155], [8.274, 3.358, 5.161], [9.363, 3.619, 7.6], [5.638, 2.512, 8.167], [2.0, 1.983, 9.583], [4.226, 0.307, 12.724], [3.132, 5.492, 11.114], [9.719, 0.889, 12.932], [4.597, 10.316, 5.603], [0.81, 0.624, 8.034], [6.348, 6.304, 8.908], [1.202, 3.388, 9.964], [2.209, 4.71, 12.52], [2.168, 0.381, 8.924], [7.698, 5.417, 8.903], [6.782, 1.737, 11.778], [0.678, 6.684, 10.347], [0.006, 8.478, 18.038], [8.722, 7.325, 17.78], [6.84, 3.613, 16.017], [1.725, 1.633, 23.021], [1.675, 11.132, 19.34], [0.021, 7.009, 19.519], [3.474, 8.031, 23.453], [3.474, 10.838, 23.394], [6.973, 10.84, 23.401], [6.976, 2.782, 23.452], [3.475, 5.589, 23.399], [6.933, 7.014, 19.551], [7.003, 4.527, 19.755], [8.812, 4.654, 17.808], [8.715, 5.636, 21.445], [-0.05, 1.744, 19.529], [8.724, 8.357, 21.638], [8.724, 1.635, 23.024], [5.223, 10.884, 21.44], [7.0, 9.755, 19.791], [3.468, 9.7, 19.738], [5.174, 11.08, 19.432], [-0.063, 9.744, 19.734], [1.725, 6.883, 23.026], [-0.059, 3.258, 15.986], [-0.128, 8.661, 15.988], [8.714, 10.884, 21.439], [5.312, 9.836, 17.891], [6.973, 5.591, 23.407], [5.224, 5.635, 21.444], [5.226, 1.634, 23.025], [5.244, 7.226, 17.658], [6.986, 8.44, 18.113], [3.48, 6.988, 19.46], [3.474, 2.78, 23.451], [-0.024, 4.22, 21.926], [0.01, 3.197, 17.986], [1.745, 5.86, 19.287], [1.722, 5.631, 21.443], [4.474, 1.882, 16.851], [3.477, 9.469, 21.922], [1.726, 3.105, 21.634], [5.225, 8.356, 21.64], [1.722, 10.88, 21.438], [3.442, 8.473, 17.969], [8.752, 5.932, 19.355], [-0.028, 10.839, 23.391], [-0.024, 8.031, 23.451], [3.524, 1.772, 19.552], [6.74, 1.786, 19.187], [-0.025, 9.468, 21.921], [3.435, 4.463, 19.796], [6.975, 4.225, 21.928], [8.672, 0.709, 19.286], [6.976, 8.033, 23.454], [3.476, 4.22, 21.925], [0.024, 4.483, 19.745], [7.111, 3.446, 17.962], [-0.024, 2.78, 23.45], [8.723, 6.886, 23.029], [5.227, 3.107, 21.639], [5.124, 4.375, 17.876], [5.194, 5.848, 19.303], [5.226, 6.884, 23.029], [8.725, 3.108, 21.637], [-0.026, 5.59, 23.396], [7.362, 0.949, 15.213], [3.399, 3.164, 18.096], [1.712, 7.245, 17.634], [1.725, 8.354, 21.636], [1.796, 4.504, 17.739], [6.974, 9.474, 21.925], [8.687, 9.822, 15.571], [3.764, 9.026, 15.966], [8.578, 2.866, 15.178], [4.98, 3.16, 14.739], [5.231, 7.213, 15.125], [1.829, 10.637, 15.594], [8.678, 9.879, 17.779], [8.724, 2.096, 17.736], [1.715, 1.938, 17.721], [9.73, 4.547, 12.655], [8.741, 4.805, 14.369], [3.223, 4.181, 13.546], [1.727, 9.779, 17.84], [-0.064, 5.84, 15.673], [9.176, 6.411, 12.024], [4.204, 0.85, 14.233], [6.858, 8.779, 15.938], [5.434, 10.583, 15.87]]}, "run_times": ["melt and quench of 2 cells with the learned potential PET-MAD, 64 runs (162 atoms): 3,182 to 5,678 s each on 4 vCPUs (AMD EPYC, Intel Xeon).", "r²SCAN relaxation, 128 runs (162 atoms): 132 to 921 s each on 16 vCPUs (AMD EPYC, Intel Xeon).", "HSE06 single point, 4 runs (162 atoms): 503 to 770 s each on 16 vCPUs (AMD EPYC)."]}